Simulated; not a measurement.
{"formula": "BeSc6Br10", "space_group": "P-1", "property": "relaxed structure and formation energy", "method": {"name": "r²SCAN+rVV10", "program": "dft", "known_error": "On compounds with a large volume per atom in our tests, it missed measured formation enthalpies by 0.06 eV per atom and volumes by 1.7% on average. Its competing phases and elements may have used any of our builds. Put on one zero, their energies agreed within 0.13 meV per atom in nine of ten, but about one magnetic run in fifty ended in another state."}, "notes": ["A learned potential took the relaxation's first steps, and DFT finished it. No distortion of lower symmetry was looked for, except any that an order of spins or orbitals brings, so the crystal may be unstable against one.", "The hull is built from a list of measured and predicted phases of these elements, in the same method. Most of those were relaxed by a learned potential and then loosely by DFT, which in a few left the potential's cell as it was.", "In our tests the cohesive energies of 22 transition metals missed by 0.4 eV per atom on average, and a compound carries its elements' errors in proportion.", "A label such as Sc1 counts that element's sites, in the structure's order.", "Our list of phases has no other structure of this formula, so none was compared.", "Its gap is called direct or indirect in the zone of the magnetic cell, which is twice as large as the crystal's primitive cell and folds its bands.", "r²SCAN+rVV10 can choose the wrong magnetic order, or give one to a crystal that really has none."], "caution": "Some of these results are doubtful; see the notes after them.", "structure": {"cell": {"a": 6.702, "b": 8.489, "c": 8.547, "alpha": 107.52, "beta": 96.95, "gamma": 104.79}, "sites": [["Be", "1a", 0, 0, 0], ["Sc", "2i", 0.0303, 0.7044, 0.9117], ["Sc", "2i", 0.1145, 0.04, 0.7499], ["Sc", "2i", 0.3599, 0.1305, 0.174], ["Br", "2i", 0.0889, 0.3696, 0.8192], ["Br", "2i", 0.2071, 0.7357, 0.647], ["Br", "2i", 0.2664, 0.0894, 0.4632], ["Br", "2i", 0.3557, 0.4541, 0.2725], ["Br", "2i", 0.4543, 0.8163, 0.0907]], "relaxed_in": "r²SCAN+rVV10", "before_relaxation": {"source": "a guess, made by putting other elements into another crystal's structure, and relaxing or resizing it with learned potentials", "space_group": "P-1", "cell": {"a": 6.731, "b": 8.574, "c": 8.608, "alpha": 107.12, "beta": 96.62, "gamma": 104.19}, "sites": [["Be", "1a", 0, 0, 0], ["Sc", "2i", 0.0337, 0.7102, 0.9139], ["Sc", "2i", 0.1175, 0.0425, 0.7531], ["Sc", "2i", 0.3591, 0.1262, 0.1682], ["Br", "2i", 0.0894, 0.3686, 0.8215], ["Br", "2i", 0.2126, 0.741, 0.6513], ["Br", "2i", 0.2603, 0.0856, 0.4565], ["Br", "2i", 0.345, 0.4447, 0.2729], ["Br", "2i", 0.4556, 0.8158, 0.0925]]}}, "values": {"formation_energy_eV_per_atom": -1.603, "energy_above_hull_meV_per_atom": 8, "cohesive_energy_eV_per_atom": 4.19, "band_gap_eV": 0.11, "gap_is_direct": false, "least_direct_gap_eV": 0.21, "density_g_per_cm3": 4.09, "volume_Å3_per_atom": 25.76, "magnetic_order": "antiferromagnetic", "kind_of_order_is_decided_in_this_method": true, "net_moment_μB_per_formula_unit": 0.0, "dimensions_of_bonding": 3, "is_polar": false, "nearest_neighbours_Å": {"Be–Sc": 2.44, "Sc–Br": 2.63}, "neighbours": {"Be": "6 Sc (2 at 2.44 and 4 at 2.46 Å) [octahedron, angles 87 to 93°]", "Sc1": "1 Be at 2.46 Å, 5 Br at 2.63 to 2.86 Å and 3 Sc (1 at 3.37, 1 at 3.46 and 1 at 3.48 Å)", "Sc2": "1 Be at 2.44 Å, 5 Br at 2.70 to 2.87 Å and 4 Sc at 3.37 to 3.56 Å", "Sc3": "1 Be at 2.46 Å, 5 Br at 2.63 to 2.87 Å and 2 Sc at 3.37 Å", "Br1, Br2 and Br3": "3 Sc at 2.70 to 2.87 Å", "Br4": "2 Sc at 2.63 Å (80° apart)", "Br5": "4 Sc at 2.80 to 2.83 Å"}, "lowest_mixture_of_other_formulas": [{"formula": "BeSc7Br12", "space_group": "R-3", "share_of_atoms": 0.98, "formation_energy_eV_per_atom": -1.64, "structure_is_by_analogy": true}, {"formula": "ScBe5", "space_group": "P6/mmm", "share_of_atoms": 0.012, "formation_energy_eV_per_atom": -0.211, "structure_is_from": "the Materials Project"}, {"formula": "Sc", "share_of_atoms": 0.008}], "energy_above_that_mixture_meV_per_atom": 8}, "notes_on_the_results": {"notes": ["Through its 5 Br, Sc1 shares edges with 2 Sc, and corners with 6 Sc (Sc–Br–Sc 79 to 174°). Through its 5 Br, Sc2 shares edges with 2 Sc, and corners with 7 Sc (Sc–Br–Sc 77 to 174°). Through its 5 Br, Sc3 shares edges with 3 Sc, and corners with 5 Sc (Sc–Br–Sc 77 to 173°). That count leaves out Be.", "The formation energy is relative to hcp Be, hcp Sc (ferromagnetic in r²SCAN+rVV10, unlike the real metal; the moments lower that metal by about 40 meV per Sc atom) and solid Br₂.", "The relaxed crystal is itself among the listed phases, one built by analogy with a form of Y₆CoBr₁₀.", "In r²SCAN+rVV10, a gap as narrow as this crystal's is often half the real one, or less."]}, "run_times": {"relaxation_and_ground_state": ["The learned potential PET-MAD, first guess at the structure, which DFT may not use (17 atoms): 12 s on 4 vCPUs (AMD EPYC).", "r²SCAN+rVV10 single point, 39 runs: from 5 s (17 atoms, 48 k-points, light settings) to 1.8 min (34 atoms, 24 k-points, spin-polarised, light settings) on 16 vCPUs, summing to 21 min.", "r²SCAN+rVV10 relaxation (17 atoms, 96 k-points, spin-polarised, 5 steps): 26 s on 16 vCPUs (AMD EPYC).", "r²SCAN+rVV10 single point with band energies, 3 runs (34 atoms, 120 k-points, spin-polarised): from 73 s (bands at 74 k-points) to 8.5 min (bands at 104 k-points) on 16 vCPUs, summing to 11 min.", "Together these used 8.8 vCPU-hours."]}}